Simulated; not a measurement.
{"formula": "BaMnO3", "space_group": "P6_3/mmc", "property": "dielectric response", "method": {"name": "r²SCAN+U (U = 1.7 eV on Mn) finite displacements for the vibrations and the Born charges, by forces and Berry phases, and HSE06 perturbation theory for the electronic permittivity, at 0 K, in its magnetic order and averaged over that order's domains", "program": "dft", "known_error": "In our tests of this method on magnetic insulators in which HSE06 gave a value, most of them with a U, the electronic permittivity was typically 5% from the measured one (12 crystals, whose mean errors reached 10%), and the static one typically 7% (15, many measured at room temperature, whose mean errors reached 21%)."}, "notes": ["The indices and the reflectance, at normal incidence, hold well below the gap and above the vibrations, and the polarisability is by Clausius and Mossotti's relation. A single permittivity is a mean over directions, and the single index and the reflectance follow from the mean electronic permittivity. The principal indices are listed lowest first, and the birefringence is their spread.", "Tensors have x along a and y in the plane of a and b, and a Born tensor is that of the atom at its site's listed position, with a row for each direction of the field.", "The listed frequencies are harmonic, at Γ and transverse, with each degenerate set given once. Stability away from Γ wasn't calculated.", "The remaining notes are on the crystal's structure and ground state.", "In our tests on oxides, the gap in r²SCAN with a U missed measured ones by 0.5 eV on average, and was about as often too wide as too narrow.", "r²SCAN+U can choose the wrong magnetic order, or give one to a crystal that really has none."], "caution": "Some of these results are doubtful; see the notes after them.", "structure": {"cell": {"a": 5.715, "c": 4.842}, "sites": [["Ba", "2c", "1/3", "2/3", 0.25], ["Mn", "2a", 0, 0, 0], ["O", "6h", 0.8517, 0.7034, 0.25]], "relaxed_in": "r²SCAN+U (U = 1.7 eV on Mn)", "starting_structure": "a measured one from the Crystallography Open Database"}, "values": {"static_permittivity": null, "electronic_permittivity": 4.54, "ionic_permittivity": null, "refractive_index": 2.13, "principal_refractive_indices": [1.954, 1.954, 2.448], "birefringence": 0.494, "reflectance_below_the_gap": 0.131, "electronic_polarisability_Å3_per_formula_unit": 8.85, "static_permittivity_tensor": null, "electronic_permittivity_tensor": [[3.82, 0, 0], [0, 3.82, 0], [0, 0, 5.99]], "born_charges_e": [{"site": "Ba", "mean": 2.99, "tensor": [[3.17, 0, 0], [0, 3.17, 0], [0, 0, 2.62]]}, {"site": "Mn", "mean": 3.37, "tensor": [[1.93, 0, 0], [0, 1.93, 0], [0, 0, 6.26]]}, {"site": "O", "mean": -2.12, "tensor": [[-1.26, 0, 0], [0, -2.14, 0], [0, 0, -2.96]]}], "infrared_active_frequencies_cm-1": [20, 137, 384, 404, 611], "permittivity_that_each_adds": null, "other_optical_frequencies_cm-1": [69, 115, 142, 257, 270, 342, 403, 420, 459, 538, 558, 656, 667], "highest_polar_longitudinal_frequency_cm-1": 690}, "measured": ["The measured highest Raman-active phonon that isn't an LO mode is 660 cm⁻¹, by Raman scattering, on a single crystal (Stanislavchuk et al., Physical Review B, 2015).", "A measured frequency includes anharmonicity, which a harmonic one leaves out, and a mode that the measurement doesn't see can lie higher.", "Measured: highest zone-centre phonon 660 cm⁻¹ (300 K, Raman scattering).", "Measured: highest zone-centre phonon 663 cm⁻¹ (powder, 300 K, IR reflectivity)."], "ground_state": {"method": "r²SCAN+U", "program": "dft", "energy_above_hull_meV_per_atom": 0, "magnetic_order": "antiferromagnetic"}, "notes_on_the_results": {"notes": ["Perturbation theory here doesn't take r²SCAN with spin, so the electronic permittivity is HSE06's, on the same structure. The field's k-mesh was a little too coarse. So HSE06's response is corrected by half of the change that PBEsol+U shows from that mesh to a converged one, since HSE06's electronic permittivity changed by about that share in our tests. Uncorrected, the mean electronic permittivity is 4.52.", "The static permittivity is too unsure to count as a result. A polar vibration, at 20 cm⁻¹, is too near zero to tell whether the crystal would distort, since for such a vibration a real frequency under 23 cm⁻¹ can't be told from an imaginary one. As calculated, the static permittivity would be 12.4 in the plane of a and b and 262 along c, with a mean of 95.6. The polar vibrations' mean frequency, weighted by what each adds and taken over inverse squares, is only roughly 21 cm⁻¹.", "The lowest optical vibration's kinetic energy is 43% Ba, 29% Mn and 28% O, and the highest one's 100% O.", "The structure's symmetry forbids piezoelectricity.", "For comparison, the crystal was relaxed again and calculated wholly in PBEsol, with a U of 3.9 eV on Mn. Its volume there is 2.1% smaller. That gives a mean electronic permittivity of 5.20 and no firm static one, with the lowest vibration at 30i cm⁻¹. That relaxation, and any run in PBEsol with phonons or Berry phases, count in this record's times, but not in its values."]}, "run_times": {"this_property": ["r²SCAN+U finite-difference Γ-point phonons with their ground state (20 atoms, 60 k-points, spin-polarised): 7.8 min on 16 vCPUs (AMD EPYC).", "r²SCAN+U single point with Berry-phase polarisation, 13 runs (20 atoms, 90 k-points, spin-polarised): 53 s to 2.2 min each on 16 vCPUs (AMD EPYC), summing to 20 min.", "HSE06 single point (20 atoms, 18 k-points, spin-polarised): 24 s on 16 vCPUs (AMD EPYC).", "HSE06 DFPT permittivity and Born charges with their ground state (20 atoms, 18 k-points, spin-polarised): 12 min on 32 vCPUs (AMD EPYC).", "PBEsol+U single point, 3 runs (20 atoms, spin-polarised): from 11 s (36 k-points) to 25 s (144 k-points) on 4 vCPUs (AMD EPYC), summing to 59 s.", "PBEsol+U single point with band energies, 4 runs (20 atoms, 144 k-points, spin-polarised): from 8 s (bands at 4 k-points) to 19 s (bands at 72 k-points) on 16 vCPUs (AMD EPYC), summing to 55 s.", "PBEsol+U DFPT permittivity and Born charges with their ground state, 2 runs (20 atoms, spin-polarised): 42 s (18 k-points) and 3.2 min (60 k-points, 240-point k-mesh for the field's response in a reduced basis) on 16 vCPUs (AMD EPYC).", "PBEsol+U relaxation (20 atoms, 36 k-points, spin-polarised, 6 steps): 9 s on 16 vCPUs (AMD EPYC).", "PBEsol+U DFPT Γ-point phonons, permittivity and Born charges with their ground state (20 atoms, 72 k-points, 192-point k-mesh for the field's response in a reduced basis, spin-polarised): 14 min on 16 vCPUs (AMD EPYC).", "Together these used 19 vCPU-hours."]}}